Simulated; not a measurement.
{"series": "Exchange of I in IrI3 with a co-reactant, in the gas", "what_changes": "the co-reactant", "about": "These values are gathered from the members' own records, and the series may have further members that aren't given here. A pair of members is compared in the methods that have both. The methods disagree on it if two put it in opposite orders, each by more than any stated margin, and it's otherwise too close to tell if one is within that margin. Signs are counted likewise. A percentage is null where the mean size is within the margin. Agreement between methods doesn't show that they're right.", "quantities": [{"quantity": "the reaction's enthalpy at 298 K, in kJ/mol", "methods_and_checks": ["Single points, in Gaussian bases, on PBE0-D3(BJ) structures, with shared vibrational and spin–orbit terms. CCSD(T) is in a triple-zeta basis, with MP2's correction to quadruple zeta. A member may never have been made. The check that follows covers only the members that are marked as within it. On 30 measured exchange enthalpies (nearly all the mean, per ligand, of replacing all of a centre's halides, methyls or hydrides with HF or water), ωB97M-V is off by a mean of 5 kJ/mol (11%), and passes the marks that were set beforehand."], "members": [{"member": "H2, which leaves H on the centre and gives H–I", "note": "The methods disagree on the spin of IrI3: the singlet is lower in ωB97M(2). Every value is for the triplet. The DFT code warned of IrI3 in CCSD(T) (reference not lowest), so that method's value is less sure. The DFT code warned of IrHI2 in CCSD(T) (reference not lowest), so that method's value is less sure.", "ωB97M-V": 16.5, "PBE0-D3(BJ)": 27.3, "r²SCAN-D4": 33.7, "ωB97M(2)": 34.5, "CCSD(T)": 25.3}, {"member": "SiH4, which leaves H on the centre and gives SiH3–I", "note": "The methods disagree on the spin of IrI3: the singlet is lower in ωB97M(2). Every value is for the triplet. The DFT code warned of IrI3 in CCSD(T) (reference not lowest), so that method's value is less sure. The DFT code warned of IrHI2 in CCSD(T) (reference not lowest), so that method's value is less sure.", "ωB97M-V": -44.4, "PBE0-D3(BJ)": -37.4, "r²SCAN-D4": -32.4, "ωB97M(2)": -27.6, "CCSD(T)": -36.0}, {"member": "NH3, which leaves NH2 on the centre and gives H–I", "note": "The methods disagree on the spin of IrI3: the singlet is lower in ωB97M(2). Every value is for the triplet. The DFT code warned of IrI3 in CCSD(T) (reference not lowest), so that method's value is less sure. Its own record has more doubts.", "ωB97M-V": 41.1, "PBE0-D3(BJ)": 52.4, "r²SCAN-D4": 57.7, "ωB97M(2)": 41.5, "CCSD(T)": 40.2}], "agreement": {"margin": 4.0, "all methods": {"on_each_member's_sign": {"agree": 3, "disagree": 0}, "on_each_pair's_order": {"agree": 3, "disagree": 0}}, "PBE0-D3(BJ) against ωB97M-V": {"on_each_member's_sign": {"agree": 3, "disagree": 0}, "on_each_pair's_order": {"agree": 3, "disagree": 0}, "mean_difference": 9.7, "mean_absolute_difference_as_percent_of_the_mean_size": 28.5, "mean_absolute_difference_in_changes_between_members_as_percent_of_their_mean_size": 5.0}, "r²SCAN-D4 against ωB97M-V": {"on_each_member's_sign": {"agree": 3, "disagree": 0}, "on_each_pair's_order": {"agree": 3, "disagree": 0}, "mean_difference": 15.3, "mean_absolute_difference_as_percent_of_the_mean_size": 44.9, "mean_absolute_difference_in_changes_between_members_as_percent_of_their_mean_size": 6.1}, "ωB97M(2) against ωB97M-V": {"on_each_member's_sign": {"agree": 3, "disagree": 0}, "on_each_pair's_order": {"agree": 3, "disagree": 0}, "mean_difference": 11.7, "mean_absolute_difference_as_percent_of_the_mean_size": 34.5, "mean_absolute_difference_in_changes_between_members_as_percent_of_their_mean_size": 20.6}, "CCSD(T) against ωB97M-V": {"on_each_member's_sign": {"agree": 3, "disagree": 0}, "on_each_pair's_order": {"agree": 3, "disagree": 0}, "mean_difference": 5.43, "mean_absolute_difference_as_percent_of_the_mean_size": 17.7, "mean_absolute_difference_in_changes_between_members_as_percent_of_their_mean_size": 11.3}}}]}